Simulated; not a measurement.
{"formula": "NiAl", "space_group": "Pm-3m", "property": "the elastic constants, and the bulk, shear and Young's moduli", "method": {"name": "small strains, starting from the crystal as relaxed in optB88-vdW", "program": "VASP 6.6.1", "run_in": "optB88-vdW", "as_run": ["VASP strained the relaxed crystal, in optB88-vdW."], "in_general": "The cell is strained slightly along each independent direction, its atoms are relaxed, and the elastic constants are read from the stresses, in the ground state's own method and magnetic order. The moduli are Hill's means for a dense polycrystal at 0 K. They say how a perfect crystal gives at first, and nothing of when it yields or breaks. Our DFT code, VASP or ABINIT gives the forces and stresses, and our own scripts fit the constants to them. Outside our DFT code they also relax the atoms, and they correct VASP's stress for its cutoff."}, "notes": ["VASP strained the relaxed crystal, in optB88-vdW."], "caution": "Some of these results are doubtful; see the notes after them.", "structure": {"cell": {"a": 2.887}, "sites": [["Ni", "1a", 0, 0, 0], ["Al", "1b", 0.5, 0.5, 0.5]], "relaxed_in": "optB88-vdW", "starting_structure": "a measured one from the Crystallography Open Database"}, "values": {"bulk_modulus_in_GPa": 161, "shear_modulus_in_GPa": 69, "Young's_modulus_in_GPa": 181}, "notes_on_the_results": {"notes": ["Elastic constants in GPa (atoms relaxed under strains of about 2%): C₁₁ = 206, C₁₂ = 138, C₄₄ = 109.", "A polycrystal, by Hill's mean: bulk modulus 161 GPa, shear modulus 68.8 GPa, Young's modulus 181 GPa, Poisson's ratio 0.31. The crystal is so anisotropic that the mean is only a rough guide, since Reuss's and Voigt's bounds put the shear modulus between 58.3 and 79.4 GPa."]}, "run_times": {"this_calculation": ["The learned potential PET-OMat, finite-difference Hessian to precondition DFT's relaxation, 2 runs (2 atoms): 1 s each on 4 vCPUs (Intel Xeon).", "VASP, optB88-vdW relaxation in a fixed cell for the elastic constants, 2 runs (2 atoms, 28×28×28 k-mesh, 1 step): 3.3 to 5.2 min each on 16 vCPUs (Intel Xeon).", "Together these used 2.3 vCPU-hours."]}}